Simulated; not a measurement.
{"formula": "K5Na(S2O6)2Cl2", "space_group": "P4/mnc", "property": "Bader charges", "method": {"name": "r²SCAN, with Bader's analysis of the density", "program": "our DFT code", "known_error": "In our tests on over 100 crystals, our DFT code's and VASP's mean charges of an element differed by 0.01 e in the median, and by about 0.3 e at most, in perchlorates, where our DFT code's match a calculation with all the electrons."}, "notes": ["A Bader charge is not an oxidation state: in a salt it's usually smaller, and in an alloy it also counts how the atoms share the space.", "Our own script averages the atoms' charges, and gives any maximum of the density on a bond between two like atoms of a non-metal or metalloid to those atoms.", "The remaining notes are on the crystal's structure and ground state.", "The gap in r²SCAN is typically 20 to 30% too narrow, by our tests."], "values": {"mean_charges_e": {"K": 0.89, "Na": 0.89, "S": 3.29, "Cl": -0.83, "O": -1.41}, "mean_basin_volumes_Å3": {"K": 20.7, "Na": 8.1, "S": 5.4, "Cl": 33.4, "O": 18.2}}, "structure": {"cell": {"a": 8.511, "c": 11.563}, "sites": [["K", "2a", 0, 0, 0], ["K", "8g", 0.1843, 0.6843, 0.25], ["Na", "2b", 0, 0, 0.5], ["S", "8h", 0.1039, 0.4288, 0], ["Cl", "4e", 0, 0, 0.2644], ["O", "8h", 0.2299, 0.5451, 0], ["O", "16i", 0.0926, 0.3355, 0.1058]], "relaxed_in": "r²SCAN", "starting_structure": "a calculated one from the Materials Project"}, "ground_state": {"method": "r²SCAN", "program": "our DFT code", "energy_above_hull_meV_per_atom": 18, "magnetic_order": "none"}, "run_times": {"this_property": ["Our DFT code, r²SCAN single point with Bader charges (48 atoms, 54 k-points): 35 s on 16 vCPUs (AMD EPYC)."]}}